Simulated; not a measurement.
{"defect": "a dangling bond on Si, backed by three O", "passivant": "H", "place": "3.6 Å into the amorphous SiO₂ from interface 2, Si(001) under SiO₂", "stack": "SiO₂ on Si(001) (model 3)", "series": ["one dangling bond's passivants (at H113, a dangling bond on Si, backed by three O) in a stack of SiO₂ on Si(001) (model 3), by the passivant", "H on the dangling bonds in a stack of SiO₂ on Si(001) (model 3)", "H, at the dangling bond that H113 leaves in a stack of SiO₂ on Si(001) (model 3), and in stacks of the same bonding, by the stack's biaxial strain", "H, at the dangling bond that H113 leaves in a stack of SiO₂ on Si(001) (model 3), and in stacks of the same bonding, by the channel's share of Ge"], "model": "The clean cell has 208 atoms and is 10.9 × 10.9 Å in the plane. It repeats 18 Å of Si and 12 Å of amorphous SiO₂, with no vacuum. In the plane the Si has r²SCAN's lattice constant (a = 5.444 Å). The film is one small, fully bonded network of about 2.2 g/cm³, which stands in for the glass. The channel's atoms with one, two and three bonds to O number 2, 5 and 2 at interface 1, and 2, 5 and 0 at interface 2. The cell is one of 48 networks that were annealed by switching bonds under a model of springs, with six H atoms on chosen sorts of site. The learned potential PET-MAD relaxed the lowest, and r²SCAN chose among eight for a low energy, a clean gap, a small field in the channel and a usual density. The cell was aged until 47 anneals and pushes with PET-MAD proposed nothing that r²SCAN put 0.01 eV lower. r²SCAN then relaxed its atoms and its period. A real interface has many local structures, and this is only one. The disorder of so small a cell leaves a built-in field of about 0.5 V/nm in the film, in HSE06, which shifts its levels with depth.", "method": "Plane-wave PAW DFT in our DFT code, with waves that fade out about a cutoff of 510 eV and end at 561, the one k-point (¼, ¼, ¼) and 0.01 eV of Gaussian smearing. The meta-GGA r²SCAN and the screened hybrid HSE06 each relaxed all the atoms, at a fixed lattice. The learned potential PET-MAD, which knows no charge, relaxed 12 starts of the bare defect and 13 with the passivant, and proposed their forms. Rough neutral single points, and then the relaxed states' orbitals, suggested which charges could be stable with the Fermi level between about -1.6 and 2.7 eV on HSE06's scale below. No charge past ±4 was tried, nor past ±2 in a cell that differs from the clean one only by an O atom or an added H. r²SCAN relaxed the likeliest forms, and any that were built by rule, with the charge +1, 0 or −1 when bare and 0 with the passivant. In each charge that the passivated one held, it also relaxed any new form among the lowest two that another learned potential found from those forms and 32 or more distortions. HSE06 relaxed the lowest of them, and further starts. Each charge's lowest state was then solved again with a free spin and a search for lower electronic states. A charge counts only if it stays at the defect, and its periodic images are removed by this study's own solution of Komsa and Pasquarello's model for layered dielectrics. The single points are only of the charges that HSE06 holds. So small a cell can't show a shallow level. A layer's band edges are calculated apart, in the same functional on a k-mesh, and lined up by the potential at its inner atoms. They are the bulk material's, and lack a thin layer's confinement, though a monolayer's are those of the lone sheet. A crystal's have r²SCAN's shift from spin–orbit coupling, which nothing else has, and a glass's lie in the tails of its bands. No energy has vibrations or temperature.", "known_errors": "Against 10 measured activation energies of H₂'s reaction with dangling bonds and of the H's loss, with zero-point terms, HSE06 was 0.35 eV off on average (16% of their size). That missed our marks, but beat predicting no change between like cases. The others' mean misses were: HISS 0.36 eV (17%), r²SCAN 0.39 eV (18%). At the Si and Ge of a channel, its barriers counted from H₂ in the gas were on average 0.33 eV too low (21%), and its energies to free an H atom 0.48 eV too high (18%). Some of the measured barriers count from H₂ dissolved in the oxide, which could move that first error by 0.1 eV (6%) either way. Those are all in Si, SiGe, SiC or SiO₂, and no other material's, passivant's or step's energy was checked. r²SCAN's anharmonic X–H stretches were on average 2.6% from 12 measured ones, some of them on free surfaces. That failed our check, as it did no better between like cases than predicting no change. Against 10 measured levels of dangling bonds at Si and SiC under SiO₂, HSE06 was 0.58 eV off on average (28% of the gap). That failed our check, as it did no better between like cases than predicting no change. On Si its +1/0 levels were on average 0.31 eV too low (28%), and its 0/−1 levels 0.13 eV too high (12%). On SiC those of a C adatom over a second-layer C, which may not be the measured centre, were 2.01 eV too high (62%). Against 46 measured levels of main-group defects in bulk crystals, placed in the middle of such stacks' channels, HSE06 gave a value for 43, and was 0.13 eV off on average (7% of the gap). That missed our marks, but beat predicting no change between like cases. Against 24 measured levels of transition metals placed likewise, HSE06 was 0.18 eV off on average (13% of the gap). That passed our check. Against 9 measured levels in insulators, which are less surely assigned, HSE06 gave a value for 7, and was 0.54 eV off on average (8% of the insulator's calculated gap), mostly too low. That missed our marks, but beat predicting no change between like cases. Against 36 measured valence offsets at insulators, HSE06 was 0.73 eV off on average (36% of their size), mostly too low. That missed our marks, but beat predicting no change between like cases. HSE06's isotropic hyperfine couplings were a median of 22% from 9 measured ones. That missed our marks, but beat predicting no change between like cases. This stack's HSE06 barrier for holes from Si into amorphous SiO₂, as a mean over its interfaces, is 0.69 eV (15%) under the median of 4 laboratories' measurements. This stack's HSE06 barrier for electrons from the valence edge of Si into amorphous SiO₂, as a mean over its interfaces, is 0.55 eV (13%) under the median of 2 laboratories' measurements. A 4×4 k-mesh moved r²SCAN's formation energies of seven defects by up to 0.03 eV (about 1%) in a stack on Si that is 12 Å wide, and a Si vacancy's by 0.18 eV (about 5%) in one of 11 Å. The search for forms had one round unless the method says two, and it can miss a lower one, above all in a glass. After one round, a harder search put some charge over 0.1 eV lower in r²SCAN in 18 of 70 random defects, by 0.55 eV on average (19% of those formation energies) and up to 1.3. After two, a third round did so in 8 of 50 others, by 0.47 eV on average (23% of those formation energies) and up to 1.0. A state with fewer than two unpaired electrons had our DFT code's light search for lower electronic states, and its standard one lowered none of 180 such states. In 139 defects, VASP's r²SCAN levels on the same structures differed by 0.02 eV on average (0.8% of the first layer's HSE06 gap). In 73 cases drawn at random, a wider search from another seed found a passivated form over 0.1 eV lower in r²SCAN for 21, by up to 3.44 eV (74% of its binding energy). In 69 cases, VASP's r²SCAN binding energy on the same structures differed by 0.03 eV on average (0.5%).", "notes": ["The passivated site is the clean stack's own, which was built round this H.", "In each charge the search preferred forms in which the passivant stays as a cap on that atom. One with other bonds can be lower.", "The lone interstitial: In HSE06's charge +1 it brings the new bond O114–H209.", "Bare: In r²SCAN the search found a lower electronic state for charge −1, whose energy is given without a relaxation of its own.", "Bare: In charge 0 the atoms ended in different forms in HSE06 and r²SCAN, so part of their difference is one of structure.", "Bare: The defect may have further levels in its own layer's wider gap, since a charge whose orbital lies in the bands of Si can't be kept on it here.", "Bare: At a level outside the gap of Si, one of the two charges would in time give its carrier to those bands. It stays at the defect here, since this thin cell's gap is wider or its own atoms hold it.", "With the passivant: No other charge was run, as no form had an orbital at the defect that could take one in that range. This cell can't show a shallow level.", "With the passivant: The defect may have further levels in its own layer's wider gap, since a charge whose orbital lies in the bands of Si can't be kept on it here."], "conventions": "Edges, levels and orbitals count from each functional's own valence edge of Si, where that layer comes nearest to the bare defect, though a lone interstitial inside that layer counts from the edge at its own place. A built-in field makes that edge vary with depth, which moves any energy that changes the charge. A binding energy is what it takes to remove the passivant, and a reaction energy is negative where passivation gives energy off. An energy at an edge or at mid-gap has the Fermi level there in Si, and each defect in its lowest held charge. Atoms keep their numbers in the clean stack, added ones follow those, and z runs across the layers. Each near atom is at its periodic image nearest the defect, so a bond may cross the cell's edge. An IAO charge is an atom's charge in our DFT code's intrinsic atomic orbitals.", "band_edges_eV": {"HSE06": {"Si": {"valence": 0.0, "conduction": 1.13}, "amorphous SiO₂": {"valence": -3.92, "conduction": 3.55}}, "HISS": {"Si": {"valence": 0.0, "conduction": 1.41}, "amorphous SiO₂": {"valence": -4.42, "conduction": 4.12}}, "TASK": {"Si": {"valence": 0.0, "conduction": 1.0}, "amorphous SiO₂": {"valence": -3.69, "conduction": 4.8}}, "r²SCAN": {"Si": {"valence": 0.0, "conduction": 0.76}, "amorphous SiO₂": {"valence": -3.33, "conduction": 3.03}}, "G₀W₀ from HSE06, in the bulk crystal, on HSE06's scale, with no like correction to the defect's levels": {"known_error": "G₀W₀'s edges aren't shown to be better than the hybrids'. It has no vertex terms or vibrations, its gap of Si is 1.41 eV, or 26% over the 1.12 measured at room temperature, and a start from r²SCAN made seven crystals' gaps 6 to 15% narrower.", "Si": {"valence": -0.55, "conduction": 0.86}}}, "binding_energy_eV": {"against a free H atom": {"with both in charge 0": {"HSE06": 4.23, "HISS": 4.3, "r²SCAN": 4.21}, "at the valence edge": {"HSE06": 4.15, "HISS": 4.03, "r²SCAN": 4.21}, "at mid-gap": {"HSE06": 4.23, "HISS": 4.3, "r²SCAN": 4.21}, "at the conduction edge": {"HSE06": 4.23, "HISS": 4.3, "r²SCAN": 4.21}}, "against interstitial H, as found at one place 5.4 Å into the amorphous SiO₂": {"at the valence edge, where HSE06 gives that the charge +1": {"HSE06": 2.34, "r²SCAN": 2.68}, "at mid-gap, where HSE06 gives that the charge +1": {"HSE06": 2.99, "r²SCAN": 3.06}, "at the conduction edge, where HSE06 gives that the charge +1": {"HSE06": 3.55, "r²SCAN": 3.44}}}, "reaction_energy_at_mid-gap_eV": {"exchanging atoms with H₂ molecules": {"HSE06": -1.97, "HISS": -2.04, "r²SCAN": -1.88}}, "effect on the gap of Si": {"bare, it has a deep level in the gap; with the passivant, it is neutral across the gap": ["HSE06", "HISS"], "bare, it is neutral across the gap; with the passivant, it is neutral across the gap": ["r²SCAN"]}, "lowest_held_charges_as_the_Fermi_level_rises_through_that_gap": {"bare": {"HSE06": ["+1", "0"], "HISS": ["+1", "0"], "TASK": ["0"], "r²SCAN": ["0"]}, "passivated": {"HSE06": ["0"], "HISS": ["0"], "r²SCAN": ["0"]}}, "charge_transition_levels_eV": {"bare": {"+1/0": {"HSE06": 0.08, "HISS": 0.28, "TASK": -0.31, "r²SCAN": -0.27}, "0/−1": {"TASK": 1.78}}, "passivated": "No deep level was found."}, "agreement_of_the_functionals": {"spread_of_the_binding_energy_at_mid-gap": "0.09 eV, or 2% of HSE06's binding energy", "all_give_the_reaction_with_the_elements_one_sign": true, "all_give_one_effect_on_the_gap": false}, "bare_at_mid-gap_in_HSE06": [{"charge": "0", "net_spin_moment_mu_B": 1, "atoms": [{"atom": "Si112", "bonds_angstrom": {"O195": 1.621, "O199": 1.627, "O151": 1.645}, "bond_angles_degrees": [105.6, 109.6, 112.2], "iao_charge": 1.4, "iao_charge_in_the_clean_stack": 1.59}], "largest_move_of_a_host_atom_angstrom": {"within 5 Å": 0.03, "beyond": 0.01}, "hirshfeld_spins": {"Si112": 0.7}, "hyperfine_couplings_MHz": [{"atom": "Si112", "isotope": "Si-29", "isotropic": -1170.3, "principal_values": [-1282.9, -1114.2, -1113.9]}, {"atom": "O199", "isotope": "O-17", "isotropic": -86.4, "principal_values": [-108.5, -76.1, -74.6]}, {"atom": "O195", "isotope": "O-17", "isotropic": -77.2, "principal_values": [-96.5, -68.1, -67.0]}, {"atom": "O151", "isotope": "O-17", "isotropic": -61.1, "principal_values": [-85.9, -49.2, -48.1]}], "localised_orbitals": [{"eV": -0.85, "spin": "up", "filling": 1.0, "share_on_the_near_atoms": 0.65, "largest_shares": {"Si112": 0.42, "O151": 0.07, "O199": 0.07}}], "included_correction_for_periodic_images_eV": 0.0}], "passivated_in_HSE06": [{"charge": "0", "net_spin_moment_mu_B": 0, "atoms": [{"atom": "Si112", "bonds_angstrom": {"H113": 1.466, "O195": 1.614, "O199": 1.62, "O151": 1.637}, "bond_angles_degrees": [106.1, 108.6, 109.7, 109.9, 110.2, 112.3], "iao_charge": 1.59, "iao_charge_in_the_clean_stack": 1.59}, {"atom": "H113", "bonds_angstrom": {"Si112": 1.466}, "iao_charge": -0.18, "iao_charge_in_the_clean_stack": -0.18}], "distances_across_the_defect_angstrom": {"Si112–H113": 1.47}, "largest_move_of_a_host_atom_angstrom": {"within 5 Å": 0.01, "beyond": 0.0}, "included_correction_for_periodic_images_eV": 0.0, "near_atoms_angstrom": {"H113": [0.35, 0.58, -0.27], "Si112": [-0.35, -0.58, 0.27], "O199": [-1.41, -0.07, 1.39], "O195": [-1.13, -1.37, -0.9], "O151": [0.74, -1.64, 0.89], "Si130": [2.04, -2.38, 0.27], "O143": [2.94, -1.2, -0.42], "Si129": [-2.36, 0.74, 2.41], "Si121": [-1.83, -1.95, -2.22], "O178": [0.63, 3.49, 1.17], "O164": [1.57, -3.47, -0.82], "O145": [-1.72, -0.86, -3.4], "O162": [-1.74, 3.55, 0.01], "O202": [2.88, 2.3, 1.6], "O189": [-3.04, 2.04, 1.71], "O154": [-1.53, 1.21, 3.71], "O176": [-3.36, -2.27, -1.89], "Si142": [-0.46, 4.43, 0.46], "O160": [-1.11, -3.32, 3.15]}}], "hydrogen's_vibrations_in_r²SCAN": {"charge": "0", "stretches_with_only_that_bond's_atoms_moving_per_cm": [{"bond": "Si112–H113", "length_angstrom": 1.466, "with_H": {"harmonic": 2301, "anharmonic_fundamental": 2235}, "with_D": {"harmonic": 1656, "anharmonic_fundamental": 1621}}], "harmonic_modes_of_its_H_with_all_other_atoms_held_per_cm": [816, 852, 2264], "their_zero_point_energy_eV": {"H": 0.244, "D": 0.172}}, "run_times": ["r²SCAN relaxation in our DFT code, 28 runs (207 to 209 atoms): 35 to 572 s each on 16 vCPUs (AMD EPYC, AMD EPYC 9755, Intel Xeon, Intel Xeon 6975P-C).", "search of the defect's forms with the learned potential PET-MAD, 4 runs (207 to 209 atoms): 165 to 384 s each on 16 vCPUs (AMD EPYC, Intel Xeon).", "r²SCAN single point with a search for lower states in our DFT code, 6 runs (207 to 209 atoms): 67 to 482 s each on 16 vCPUs (AMD EPYC, Intel Xeon 6975P-C).", "r²SCAN rough single points on the proposed forms in our DFT code, 8 runs (207 to 209 atoms): 13 to 160 s each on 16 vCPUs (AMD EPYC, Intel Xeon Platinum 8488C).", "HSE06 relaxation in our DFT code, 6 runs (207 to 208 atoms): 16 to 24 s each on one H200.", "HSE06 single point with a search for lower states in our DFT code, 5 runs (207 to 208 atoms): 27 to 37 s each on one H200.", "HISS single point with a search for lower states in our DFT code, 4 runs (207 to 208 atoms): 44 to 53 s each on one H200.", "TASK single point with a search for lower states in our DFT code, 4 runs (207 to 208 atoms): 72 to 270 s each on 16 vCPUs (AMD EPYC).", "relaxations with a learned potential, and not DFT, 7 runs (208 to 209 atoms): 5 to 16 s each on one shared H100.", "HISS single point with a search for lower states in our DFT code (208 atoms): 45 s on one H100.", "r²SCAN displacements of hydrogen in our DFT code (208 atoms): 184 s on 16 vCPUs (AMD EPYC).", "r²SCAN relaxation in our DFT code, 6 runs (208 to 209 atoms): 10 to 21 s each on one H100.", "r²SCAN single point with a search for lower states in our DFT code, 2 runs (209 atoms): 10 to 11 s each on one H100.", "HSE06 relaxation in our DFT code, 4 runs (209 atoms): 13 to 22 s each on one H100.", "HSE06 single point with a search for lower states in our DFT code, 3 runs (209 atoms): 25 to 30 s each on one H100."]}